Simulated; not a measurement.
{"formula": "Cu2As2O7", "space_group": "C2/m", "property": "Bader charges", "method": {"name": "r²SCAN+U (U = 3 eV on Cu), with Bader's analysis of the density", "program": "our DFT code", "known_error": "In our tests on over 100 crystals, our DFT code's and VASP's mean charges of an element differed by 0.01 e in the median, and by about 0.3 e at most, in perchlorates, where our DFT code's match a calculation with all the electrons."}, "notes": ["Sites are numbered by element in the order of the structure's list, and are given only where an element's atoms differ by 0.05 e or more.", "A Bader charge is not an oxidation state: in a salt it's usually smaller, and in an alloy it also counts how the atoms share the space.", "Our own script averages the atoms' charges, and gives any maximum of the density on a bond between two like atoms of a non-metal or metalloid to those atoms.", "The remaining notes are on the crystal's structure and ground state.", "A real form can lie above another if it is made at high pressure or temperature. DFT can also misrank two forms, as r²SCAN puts rutile above anatase, and hcp Co above bcc.", "In our tests on ten oxides and oxychlorides of divalent Cu, the gap in r²SCAN with a U missed measured ones by 0.4 eV on average, and was from 1.0 too narrow to 0.4 too wide.", "r²SCAN+U can choose the wrong magnetic order, or give one to a crystal that really has none."], "structure": {"cell": {"a": 7.153, "b": 8.254, "c": 4.886, "beta": 110.78}, "sites": [["Cu", "4g", 0, 0.314, 0], ["As", "4i", 0.2085, 0, 0.4041], ["O", "2c", 0, 0, 0.5], ["O", "4i", 0.4002, 0, 0.7302], ["O", "8j", 0.2101, 0.1675, 0.2156]], "relaxed_in": "r²SCAN+U (U = 3 eV on Cu)", "starting_structure": "a calculated one from the Materials Project"}, "values": {"mean_charges_e": {"Cu": 1.33, "As": 2.9, "O": -1.21}, "charges_of_unlike_sites_e": {"O1": -1.3, "O2": -1.2, "O3": -1.19}, "mean_basin_volumes_Å3": {"Cu": 10.3, "As": 7.3, "O": 14.2}}, "ground_state": {"method": "r²SCAN+U", "program": "our DFT code", "energy_above_hull_meV_per_atom": 15, "magnetic_order": "antiferromagnetic"}, "notes_on_the_results": {"notes": ["The remaining notes are on the crystal's structure and ground state.", "Another structure of this formula, a measured one (COD 4505377) in space group C2/c, lies 11 meV per atom below the crystal."]}, "run_times": {"this_property": ["Our DFT code, r²SCAN+U single point with Bader charges (22 atoms, 144 k-points, spin-polarised): 25 s on 16 vCPUs (AMD EPYC)."]}}